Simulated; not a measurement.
{"material": "amorphous SiO₂/largely crystalline HfO₂ with an oxide layer of 50% Ge and 50% V, at 3.6×10¹⁴ cations/cm²", "family": "thinner and thicker dipole layers between amorphous silica and largely crystalline hafnia", "design": {"dopant": "V", "codopant": "Ge", "share": 50, "cations": 4}, "added_cations_1e14_per_cm2": {"Ge": 1.81, "V": 1.81}, "method": "Learned potentials made this structure. NEP89 quenched the two films, and PET-MAD relaxed them, and then, with every mass set to 25 u, melted the middle of the stack at 5000 K, held it at 3200 K for 4.5 ps, cooled it to 1400 K in 9 ps and then to 100 K, and relaxed it. r²SCAN at 500 eV (PAW, Γ point, dipole correction) then relaxed it for up to 12 steps, towards 0.12 eV/Å. Atoms tagged 0 stayed where the potentials put them, and those tagged 2 moved as one body. The undoped stacks' and crystalline oxides' values were calculated beforehand in the DFT code, with the same PAW files. A threshold shift is the vacuum step of a blank, which is the same stack with a layer of HfO₂, less this stack's. The blank's layer has as many cations as this one. What HSE06 adds to the blank is taken from a blank with eight. No cell was tested for whether bonds still join the silica to the hafnia.", "check_against_measurements": "At this dose the method failed its check. With La, Al and Y, mean shifts from the blank were 0.165 V off, where predicting no shift gives 0.166, though the three came out in the measured order. From the stack with no layer, which wasn't the check's zero, they were 0.05 V off. The measured values were interpolated or scaled from other doses, and the other elements and quantities are unchecked at this one. No measured shift was compared for Ge. No measured shift was compared for V.", "limits": "There is no silicon channel, gate metal or fixed charge, and the layer was put at the interface by hand. The potentials have no explicit long-range electrostatics. PET-MAD's energies favour large dipoles more than r²SCAN's do, so it probably exaggerates differences between layers. The slab's free faces can set its gap. The melt's height is fixed by an assumed volume for each oxide, which the added thickness mostly repeats.", "note": "This is one small glass. Its step scatters from glass to glass by 0.6 to 1.2 V, depending on the layer, so only the mean of many is a prediction. A state's shares are as the DFT code divides it among the atoms, and another division would give other shares.", "zero_of_the_shifts": "The blank only adds HfO₂ to HfO₂, which should shift nothing, yet its vacuum step lies 0.21 ± 0.05 V from that of the stack with no layer, for an unknown cause. So the zero of these shifts is unsure by about that much, and those from the blank were mostly more negative than the measured ones. This layer's mean shift is negative from the blank and positive from the stack with no layer, so the calculation doesn't show which way it moves a threshold.", "threshold_shift_of_all_cells_V": {"mean": -0.14, "standard_error": 0.072, "cells": 121, "mean_from_the_stack_with_no_layer": 0.063}, "r2SCAN": {"vacuum_step_hafnia_less_silica_eV": -0.831, "slab_gap_eV": 3.021, "highest_filled_state_shares": {"O": 0.95, "Si": 0.0, "Hf": 0.05, "Ge": 0.0, "V": 0.0}, "lowest_empty_state_shares": {"O": 0.26, "Si": 0.0, "Hf": 0.05, "Ge": 0.0, "V": 0.69}, "threshold_shift_V": -0.42, "largest_force_left_eV_per_angstrom": 0.068, "dopants": {"Ge": {"effective_coordination_number": 3.92, "oxygen_bond_angstrom": 1.757, "share_of_its_oxygens_on_Si": 0.25, "share_of_its_oxygens_on_Hf": 0.88}, "V": {"effective_coordination_number": 3.79, "oxygen_bond_angstrom": 1.702, "share_of_its_oxygens_on_Si": 0.25, "share_of_its_oxygens_on_Hf": 0.62}}, "Si_O_Si_bridges": 43, "oxygens_on_one_Si": 10, "O_O_bonds": 0}, "structure_from_the_learned_potentials": {"cell_angstrom": [10.5, 10.5, 28.0], "elements": "O O Si O O O O O O Si Si Si Si O O Si O Si O O O Si Si O O Si O O Si O O O O Si O Si Si O O Si O O O O O O O O Si O O O Si O O O O Si Si Si Si O Si Si O O O O O Si O O Hf O O Hf O Hf Hf O O O Hf Hf O O Hf O Hf O Hf O O O Hf O Hf O O O O O Hf O O O O O O O O O O O O O O O O Hf O O Hf Hf O O O Hf O O Hf Hf O O O Hf O O Hf Hf O Hf Hf Hf O Ge O O O O O O O V V Ge O", "tags": "1100100101001000111011101110101010011110011010010110010101100001001110102121212121212111222222121111122122221112111121111112112222112222122121221111111111111", "positions_angstrom": [[1.203, 5.438, 11.489], [4.515, 8.528, 9.866], [0.344, 5.976, 6.144], [9.718, 9.804, 5.332], [3.379, 4.729, 9.908], [4.152, 6.838, 7.831], [7.251, 0.693, 5.217], [3.112, 8.837, 12.052], [0.529, 8.757, 7.451], [7.119, 0.033, 11.234], [0.458, 9.596, 8.823], [3.5, 6.407, 6.404], [6.6, 4.797, 16.088], [6.832, 5.11, 6.694], [0.654, 3.058, 7.875], [5.507, 4.121, 6.562], [7.045, 10.372, 9.65], [9.685, 8.888, 11.387], [7.871, 5.604, 9.083], [6.113, 8.684, 7.836], [1.616, 2.428, 10.117], [4.7, 3.788, 9.594], [7.36, 5.143, 10.565], [4.323, 5.068, 5.947], [9.89, 7.357, 11.852], [1.943, 9.806, 11.374], [4.994, 0.758, 16.941], [5.189, 3.599, 8.07], [0.436, 2.084, 9.129], [5.562, 2.706, 5.69], [5.577, 8.604, 17.247], [8.28, 10.356, 7.42], [7.542, 1.54, 11.596], [6.818, 10.139, 8.103], [4.544, 0.043, 5.3], [2.918, 2.16, 11.008], [2.744, 4.87, 11.424], [5.607, 10.155, 11.716], [9.745, 9.083, 9.768], [5.759, 1.071, 5.854], [3.595, 9.379, 7.451], [5.222, 7.744, 12.429], [4.28, 2.288, 10.132], [9.48, 6.137, 7.073], [3.179, 8.769, 18.073], [8.721, 3.647, 7.424], [3.735, 7.748, 5.442], [1.774, 9.379, 9.82], [0.486, 8.895, 5.817], [9.533, 2.064, 9.92], [7.323, 6.32, 11.642], [1.92, 6.02, 6.621], [4.563, 8.34, 8.255], [8.377, 4.028, 11.138], [1.916, 9.595, 5.372], [5.917, 4.413, 10.436], [0.292, 7.362, 5.247], [4.687, 8.858, 11.423], [8.812, 2.508, 11.301], [8.717, 0.44, 5.948], [3.476, 9.358, 5.822], [0.119, 4.393, 5.665], [10.071, 3.192, 6.659], [0.322, 6.254, 12.609], [9.642, 1.796, 5.947], [0.574, 0.648, 8.447], [5.211, 7.663, 14.885], [2.695, 0.705, 11.643], [9.859, 2.415, 12.532], [8.234, 5.179, 7.561], [8.246, 9.497, 11.818], [5.866, 0.78, 7.45], [6.638, 5.866, 21.257], [8.907, 2.387, 17.756], [4.889, 6.979, 20.966], [6.578, 9.442, 15.562], [6.636, 4.493, 22.729], [1.574, 4.828, 18.47], [1.39, 3.202, 22.357], [3.282, 5.714, 19.191], [3.139, 4.493, 22.728], [8.008, 10.125, 16.656], [8.389, 8.452, 22.353], [4.897, 4.461, 18.7], [1.391, 9.708, 20.77], [9.563, 2.943, 15.24], [7.896, 3.746, 18.878], [3.964, 2.573, 14.963], [3.137, 5.866, 21.254], [3.138, 9.743, 22.729], [10.139, 0.619, 21.253], [10.138, 4.496, 22.73], [3.139, 2.052, 22.783], [6.639, 7.302, 22.782], [1.473, 10.093, 18.463], [1.39, 4.457, 20.773], [0.941, 7.583, 15.885], [9.721, 6.614, 16.048], [9.848, 5.21, 13.405], [3.586, 5.844, 12.333], [6.688, 0.1, 19.151], [8.387, 4.457, 20.774], [8.389, 3.202, 22.356], [7.732, 8.39, 14.339], [10.139, 2.054, 22.781], [3.138, 7.302, 22.779], [4.889, 1.731, 20.966], [10.139, 7.305, 22.781], [8.313, 7.798, 18.303], [1.262, 7.043, 13.711], [6.117, 0.613, 14.576], [8.387, 9.707, 20.769], [10.042, 5.603, 18.839], [10.122, 0.167, 19.153], [6.877, 5.38, 14.642], [5.357, 5.532, 16.913], [8.388, 6.982, 20.965], [1.952, 6.414, 17.102], [6.655, 5.444, 19.224], [2.764, 3.963, 15.594], [1.391, 3.504, 14.145], [3.258, 3.774, 17.59], [6.812, 6.953, 13.469], [6.638, 0.616, 21.256], [6.389, 3.197, 16.054], [0.607, 3.011, 18.827], [10.138, 9.745, 22.722], [1.39, 8.452, 22.353], [4.888, 9.704, 20.772], [1.39, 1.734, 20.966], [8.415, 9.766, 18.521], [4.02, 7.368, 16.72], [4.89, 4.455, 20.771], [6.639, 2.052, 22.782], [6.639, 9.743, 22.728], [4.889, 8.45, 22.355], [0.474, 9.699, 12.046], [8.388, 1.733, 20.965], [3.138, 0.617, 21.257], [3.496, 7.246, 13.702], [1.388, 6.982, 20.964], [4.788, 10.09, 18.512], [10.138, 5.868, 21.257], [4.89, 3.201, 22.355], [0.466, 8.923, 17.191], [9.013, 6.411, 17.597], [7.94, 4.976, 17.112], [2.813, 8.332, 15.37], [0.905, 4.015, 16.641], [1.026, 1.123, 17.065], [6.185, 2.927, 18.822], [3.446, 5.736, 15.071], [2.907, 3.37, 12.065], [10.24, 3.514, 13.881], [0.083, 2.516, 17.312], [5.379, 1.81, 15.601], [3.129, 0.608, 19.145]]}, "structure_after_r2SCAN": {"cell_angstrom": [10.5, 10.5, 28.0], "elements": "O O Si O O O O O O Si Si Si Si O O Si O Si O O O Si Si O O Si O O Si O O O O Si O Si Si O O Si O O O O O O O O Si O O O Si O O O O Si Si Si Si O Si Si O O O O O Si O O Hf O O Hf O Hf Hf O O O Hf Hf O O Hf O Hf O Hf O O O Hf O Hf O O O O O Hf O O O O O O O O O O O O O O O O Hf O O Hf Hf O O O Hf O O Hf Hf O O O Hf O O Hf Hf O Hf Hf Hf O Ge O O O O O O O V V Ge O", "tags": "1100100101001000111011101110101010011110011010010110010101100001001110102121212121212111222222121111122122221112111121111112112222112222122121221111111111111", "positions_angstrom": [[1.172, 5.418, 11.451], [4.536, 8.484, 9.88], [0.344, 5.976, 6.144], [9.718, 9.804, 5.332], [3.33, 4.698, 9.868], [4.152, 6.838, 7.831], [7.251, 0.693, 5.217], [3.129, 8.805, 12.058], [0.529, 8.757, 7.451], [7.123, 0.015, 11.24], [0.458, 9.596, 8.823], [3.5, 6.407, 6.404], [6.665, 4.518, 16.138], [6.832, 5.11, 6.694], [0.654, 3.058, 7.875], [5.507, 4.121, 6.562], [7.045, 10.372, 9.65], [9.712, 8.94, 11.382], [7.864, 5.617, 9.073], [6.113, 8.684, 7.836], [1.624, 2.395, 10.114], [4.684, 3.8, 9.586], [7.341, 5.146, 10.547], [4.323, 5.068, 5.947], [9.979, 7.418, 11.815], [1.984, 9.796, 11.363], [5.081, 0.424, 17.025], [5.189, 3.599, 8.07], [0.44, 2.079, 9.128], [5.562, 2.706, 5.69], [5.748, 8.297, 17.292], [8.28, 10.356, 7.42], [7.562, 1.518, 11.608], [6.818, 10.139, 8.103], [4.544, 0.043, 5.3], [2.926, 2.155, 11.014], [2.711, 4.858, 11.386], [5.622, 10.108, 11.723], [9.736, 9.116, 9.76], [5.759, 1.071, 5.854], [3.595, 9.379, 7.451], [5.266, 7.702, 12.487], [4.297, 2.306, 10.153], [9.48, 6.137, 7.073], [3.365, 8.292, 18.186], [8.721, 3.647, 7.424], [3.735, 7.748, 5.442], [1.781, 9.36, 9.812], [0.486, 8.895, 5.817], [9.526, 2.044, 9.893], [7.352, 6.297, 11.651], [1.92, 6.02, 6.621], [4.563, 8.34, 8.255], [8.321, 3.99, 11.079], [1.916, 9.595, 5.372], [5.868, 4.487, 10.42], [0.292, 7.362, 5.247], [4.713, 8.794, 11.452], [8.817, 2.496, 11.277], [8.717, 0.44, 5.948], [3.476, 9.358, 5.822], [0.119, 4.393, 5.665], [10.071, 3.192, 6.659], [0.333, 6.27, 12.569], [9.642, 1.796, 5.947], [0.574, 0.648, 8.447], [5.298, 7.52, 14.924], [2.75, 0.687, 11.629], [9.92, 2.486, 12.458], [8.234, 5.179, 7.561], [8.266, 9.502, 11.83], [5.866, 0.78, 7.45], [6.752, 5.387, 21.383], [9.168, 2.041, 17.898], [5.003, 6.5, 21.092], [6.701, 9.237, 15.648], [6.75, 4.014, 22.856], [1.723, 4.313, 18.576], [1.504, 2.723, 22.484], [3.355, 5.252, 19.324], [3.253, 4.014, 22.854], [8.162, 9.784, 16.792], [8.503, 7.974, 22.479], [5.021, 4.071, 18.793], [1.505, 9.229, 20.897], [9.257, 3.169, 15.011], [8.036, 3.371, 18.942], [3.9, 2.298, 15.055], [3.251, 5.387, 21.381], [3.252, 9.264, 22.855], [10.253, 0.14, 21.379], [10.252, 4.017, 22.856], [3.253, 1.573, 22.91], [6.753, 6.823, 22.908], [1.61, 9.53, 18.63], [1.504, 3.978, 20.9], [1.064, 7.111, 15.97], [9.817, 6.181, 16.089], [9.741, 5.305, 13.299], [3.572, 5.865, 12.241], [6.805, -0.329, 19.269], [8.501, 3.978, 20.901], [8.503, 2.723, 22.483], [7.812, 8.214, 14.353], [10.253, 1.575, 22.908], [3.252, 6.823, 22.906], [5.003, 1.252, 21.093], [10.253, 6.826, 22.907], [8.438, 7.347, 18.386], [1.31, 6.923, 13.728], [6.161, 0.391, 14.662], [8.501, 9.228, 20.895], [10.146, 5.077, 18.87], [10.239, -0.275, 19.26], [6.926, 5.225, 14.742], [5.447, 5.253, 17.021], [8.502, 6.503, 21.092], [2.082, 5.738, 16.986], [6.764, 5.038, 19.336], [2.808, 3.819, 15.636], [1.317, 3.739, 14.271], [3.407, 3.428, 17.625], [6.854, 6.792, 13.525], [6.752, 0.138, 21.383], [6.341, 2.942, 16.088], [1.028, 2.424, 19.034], [10.252, 9.266, 22.849], [1.504, 7.973, 22.48], [5.002, 9.225, 20.898], [1.504, 1.255, 21.092], [8.529, 9.312, 18.644], [4.227, 7.047, 16.732], [5.004, 3.976, 20.898], [6.753, 1.573, 22.909], [6.753, 9.264, 22.854], [5.003, 7.971, 22.482], [0.5, 9.764, 12.019], [8.502, 1.254, 21.092], [3.252, 0.138, 21.384], [3.546, 7.121, 13.735], [1.502, 6.503, 21.091], [4.921, 9.713, 18.597], [10.252, 5.389, 21.384], [5.004, 2.722, 22.481], [0.613, 8.245, 17.468], [9.14, 5.974, 17.652], [7.997, 4.6, 17.182], [2.867, 8.003, 15.517], [0.988, 3.331, 16.765], [1.212, 0.474, 17.186], [6.33, 2.546, 18.863], [3.655, 5.515, 14.978], [2.87, 3.373, 12.068], [10.169, 3.633, 13.807], [0.374, 1.914, 17.593], [5.332, 1.539, 15.68], [3.233, 0.121, 19.276]]}, "run_times": ["melt and quench of 2 cells with the learned potential PET-MAD, 64 runs (157 atoms): 1,964 to 4,456 s each on 4 vCPUs (AMD EPYC, Intel Xeon).", "r²SCAN relaxation, 128 runs (157 atoms): 90 to 927 s each on 16 vCPUs (AMD EPYC, Intel Xeon).", "HSE06 single point, 4 runs (157 atoms): 409 to 701 s each on 16 vCPUs (AMD EPYC)."]}